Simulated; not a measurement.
{"formula": "V4GaC2S", "space_group": "P-6m2", "property": "plasma frequency and Fermi velocity", "method": {"name": "r²SCAN", "program": "The DFT code and BoltzTraP2 26.3.1", "known_error": "In our tests on 28 metals, its plasma frequencies missed the measured ones by 13% in the median and were mostly too high, most of all in the magnets Fe and FeSn, at 1.7 and 2.6 times the measured."}, "notes": ["BoltzTraP2 interpolated the bands from 208 irreducible k-points. The sums over the Fermi surface are at 300 K, without spin–orbit coupling. The plasma frequency is Drude's, unscreened. All electrons are taken to have one mean free path λ, which isn't calculated. Correlations that make electrons heavier are left out."], "structure": {"cell": {"a": 3.018, "c": 11.665}, "sites": [["V", "2g", 0, 0, 0.359], ["V", "2h", "1/3", "2/3", 0.1778], ["Ga", "1a", 0, 0, 0], ["C", "2i", "2/3", "1/3", 0.2643], ["S", "1d", "1/3", "2/3", 0.5]], "relaxed_in": "r²SCAN", "starting_structure": "a calculated one from the Open Quantum Materials Database"}, "values": {"plasma_frequency_eV": 3.73, "rms_fermi_velocity_1e5_m_per_s": 2.97, "resistivity_times_mean_free_path_1e-16_ohm_m2": 12.1, "lowest_plasma_frequency_eV": 1.78, "highest_plasma_frequency_eV": 4.4, "resistivity_times_mean_free_path_along_best_axis_1e-16_ohm_m2": 8.97, "resistivity_times_mean_free_path_along_worst_axis_1e-16_ohm_m2": 40.5}, "ground_state": {"method": "r²SCAN", "program": "dft", "energy_above_hull_meV_per_atom": 73, "magnetic_order": "none"}, "notes_on_the_results": {"notes": ["The plasma frequency is 4.40 eV in the ab plane and 1.78 along c, with a root mean square of 3.73. On their own k-mesh, these sums have 0.70 states per eV and atom at the Fermi level.", "The resistivity times λ is 8.97 × 10⁻¹⁶ Ω m² in the ab plane and 40.5 along c, with a harmonic mean of 12.1."]}, "run_times": {"this_property": ["r²SCAN single point with band energies, 2 runs (8 atoms, 676 k-points): 16 s (bands at 208 k-points) and 17 s (bands at 81 k-points) on 4 vCPUs (AMD EPYC).", "r²SCAN single point with band energies (8 atoms, 676 k-points, bands at 320 k-points): 10 s on 16 vCPUs (AMD EPYC).", "BoltzTraP2, band interpolation and Boltzmann transport, 2 runs (8 atoms, 5 bands): 3 s (81 irreducible k-points) and 4 s (208 irreducible k-points) on 4 vCPUs (AMD EPYC).", "Together these used 5.3 vCPU-minutes."]}}